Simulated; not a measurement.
{"formula": "MnZn6", "space_group": "R-3m", "property": "magnetocrystalline anisotropy and orbital moments", "method": {"name": "r²SCAN with spin–orbit coupling, in the projected form, by second variation, summed by tetrahedra", "program": "dft", "known_error": "On 20 ferromagnetic metals in our tests, given their measured structures and orders, it had the measured easy direction for 16 and the anisotropy constant within a factor of two for 10, but another order can reverse its sign. r²SCAN has no unique form for spins that can tilt. On 60 random magnets with small cells, in the DFT code but with smearing, older PAW data and coarser k-meshes, the spin–orbit part in its multicollinear form, which we trust less, differed from the projected form's by a median of 21%, and had the other sign for 6. In the projected form, second variation came within 10% of self-consistent runs for 56 of the 58 of those that had both."}, "notes": ["The anisotropy is for 0 K, and includes the dipolar energy. We haven't tested the orbital moments against measurements.", "An element's sites are numbered as they come in the structure.", "The remaining notes are on the crystal's structure and ground state.", "r²SCAN can give a metal moments that are too large, or that the real one lacks, and can choose the wrong order."], "structure": {"cell": {"a": 4.205, "c": 20.365}, "sites": [["Mn", "3a", 0, 0, 0], ["Zn", "6c", 0, 0, 0.1302], ["Zn", "6c", 0, 0, 0.2543], ["Zn", "6c", 0, 0, 0.386]], "relaxed_in": "r²SCAN", "starting_structure": "a calculated one from the Alexandria database"}, "values": {"anisotropy_constant_MJ_per_m3": -0.043, "anisotropy_energy_meV_per_magnetic_atom": -0.028, "easy_plane_at_right_angles_to": "c", "direction_is_clear_of_the_k_point_error": true, "orbital_moments_μB": {"spins along c": {"Mn": 0.009}, "spins along a": {"Mn": 0.01}}}, "ground_state": {"method": "r²SCAN", "program": "dft", "energy_above_hull_meV_per_atom": 12, "magnetic_order": "antiferromagnetic"}, "notes_on_the_results": {"notes": ["In the calculated order, spins are parallel out to 4.21 Å, and opposed in all of the Mn–Mn pairs at 7.21 Å and in none at 7.28 Å. The real crystal's pattern can be another.", "Spin–orbit coupling is added to the collinear state by second variation. In r²SCAN the spin moments within atomic spheres are Mn ±3.65, Zn3 ±0.04 μB.", "The spins lie in the plane at right angles to c. Along c they cost 0.0282 meV per magnetic atom more, so K = −0.043 MJ/m³, to within about 0.001 from the k-points and how they are summed.", "In meV per magnetic atom, the energy along a less that along c is made of +0.045 from spin–orbit coupling in second variation with smearing, +0.001 from removing the smearing and −0.075 from the dipolar fields between the atoms (without a sample's shape). Half the change in each element's spin–orbit energy is Mn +0.005, Zn +0.041. That splits what two elements cause together equally between them, and would add up to the first part if second order were exact.", "Orbital moments are means over a site's atoms, projected on orthogonalised (Löwdin) atomic orbitals, in second variation, and positive where parallel to the atom's spin.", "The dipolar part is summed over the spin density of the run without spin–orbit coupling. It leaves out each atom's field on itself, taking an atom to be all the points that lie nearest to it. With touching spheres as the atoms, it would be −0.076 meV per magnetic atom, in place of −0.075.", "In its projected form, r²SCAN sees the spin density only along the direction that is being tested, so a tilt of the spins away from that direction has no exchange field.", "The finest k-mesh has 1,568 points. The directions' energies are summed on it by tetrahedra, which have no smearing but converge more slowly with the k-mesh. The density, the spin and orbital moments and the elements' shares have a Gaussian smearing of 0.1 eV. The PAW data and the cutoff, of 528 eV, are the defaults of the DFT code."]}, "run_times": {"this_property": ["r²SCAN single point (14 atoms, 196 k-points, spin-polarised): 16 s on 4 vCPUs (Intel Xeon).", "NumPy and SciPy, dipolar sum over the spin density: 7 s on 4 vCPUs (Intel Xeon).", "r²SCAN single point with force-theorem magnetic anisotropy, continued from the converged state, 2 runs (14 atoms, 196 k-points, spin-polarised): 66 s and 3.8 min (1,568-point k-mesh for the non-self-consistent bands) on 4 vCPUs (Intel Xeon).", "Together these used 21 vCPU-minutes."]}}